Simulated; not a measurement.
{"reaction": "TiCp(OiPr)3 → TiCpH(OiPr)2 + Me2CO", "what": "β-Hydride elimination from OiPr in (cyclopentadienyl)triisopropoxotitanium, in the gas", "ligands": {"Cp": "cyclopentadienyl", "OiPr": "isopropoxo"}, "about": "Each species is calculated as one uncharged molecule in vacuum, in its lowest form found, whatever its form in a real solid, liquid or vapour. Molecules are chosen to fill series, and some have never been made.", "series": ["β-Hydride elimination from OiPr in MCp(OiPr)3, in the gas", "β-Hydride elimination from X in TiCpX3, in the gas", "β-Hydride elimination from OiPr in Ti(OiPr)3Z, in the gas"], "method": {"program": "The DFT code, in Gaussian basis sets, with all electrons and scalar relativity (X2C).", "structures": "Shapes, conformers and spins were searched with the learned potential OrbMol-v2. The lowest few of each spin were then relaxed in PBE0-D3(BJ), which also gave the harmonic vibrations. That used x2c-TZVPPall on C and H, and the energies' basis on other atoms.", "energies": "Single points on those structures, each with a search for lower electronic states, in x2c-TZVPPall (quadruple zeta from K on) with added diffuse functions, and with no counterpoise correction. Open shells are unrestricted, and so is a singlet where that lowers it. Each species has the spin that is lowest in ωB97M-V, which is the main method. ωB97M(2) is a double hybrid.", "thermal_terms": "An ideal gas at 1 bar, of rigid rotors with PBE0-D3(BJ)'s unscaled harmonic vibrations. The entropy of modes under about 100 cm⁻¹ is damped by Grimme's formula. Only one conformer counts, so entropies and free energies of floppy molecules are rough. All the methods share these terms, and the spin–orbit shift.", "charges_and_bond_orders": "Intrinsic charges and spin populations come from the DFT code's own form of intrinsic atomic orbitals, and bond orders are Wiberg–Mayer indices in similar orbitals.", "spin_orbit_coupling": "Only degenerate radicals' first-order lowering is counted, from their PBE0 orbitals, or for a free atom from the DFT code's built-in PBE atom."}, "check_against_measurements": "This kind of step is unchecked, as the check had no such case. On 16 measured enthalpies of reductive elimination (of H2, CH4, SiH4 or a halogen, mostly from groups 13 and 14), ωB97M-V is off by a mean of 11 kJ/mol (3.7%), and passes the marks that were set beforehand.", "check_of_the_search": "Of 139 random reactions that were searched again, with 2.5 times the effort and other random starts, 0 of 263 species and 2 of 32 saddles came out over 4 kJ/mol lower. The largest fall in a barrier was 41 kJ/mol (13%). The reaction enthalpies moved by a mean of 0.1 kJ/mol (0.04%). That leaves out 1 whose repeat hadn't ended.", "products_less_reactants": {"enthalpy_at_298_K_kJ_per_mol": {"ωB97M-V": 170.6, "PBE0-D3(BJ)": 179.5, "r²SCAN-D4": 185.0, "ωB97M(2)": 179.2}, "agreement": "The 4 values agree on its sign. They span 14 kJ/mol, or 8% of ωB97M-V's.", "its_parts_kJ_per_mol": {"ωB97M-V electronic energy": 188.7, "spin–orbit shift": 0.0, "PBE0-D3(BJ) zero-point energy": -19.5, "heating to 298 K": 1.4}, "PBE0-D3(BJ)_entropy_at_298_K_J_per_mol_K": 185, "ωB97M-V_Gibbs_energy_at_1_bar_kJ_per_mol": {"298 K": 115, "500 K": 77, "700 K": 38}, "D3(BJ)_dispersion's_part_of_PBE0's_value_kJ_per_mol": 21.3}, "barrier": {"path": "One step, in the reactant's spin, in which a hydrogen moves from the ligand's β carbon to the centre, through a four-membered ring. No other mechanism was searched, and one may be faster.", "search": "It's the lowest found in 48 tries with the learned potential OrbMol-v2, refined in PBE0-D3(BJ). Only the potential's own saddle, which lies close by, was followed downhill to both sides.", "check_against_measurements": "This reaction counts as unchecked, as the check had too few cases like it. A check on 9 measured activation energies (of β-hydride elimination from alkyls of B, Al and Ga, and of the decay of SiH4, Si2H6 and GeH4) missed its marks, as only 5 gave a saddle in PBE0. With ωB97M-V added for such saddles, 9 of the same cases give one, and ωB97M-V is off by a mean of 10 kJ/mol (6.3%), and most on Si2H6, whose saddle lies under its products. Its changes between like molecules are 83% off, and too few are clear for a verdict.", "from_the_separate_reactants_to_the_saddle_without_tunnelling": {"enthalpy_at_298_K_kJ_per_mol": {"ωB97M-V": 200.5, "PBE0-D3(BJ)": 202.0, "r²SCAN-D4": 198.4, "ωB97M(2)": 204.6}, "agreement": "The 4 values agree on its sign. They span 6 kJ/mol, or 3% of ωB97M-V's.", "its_parts_kJ_per_mol": {"ωB97M-V electronic energy": 215.7, "spin–orbit shift": 0.0, "PBE0-D3(BJ) zero-point energy": -14.0, "heating to 298 K": -1.1}, "PBE0-D3(BJ)_entropy_at_298_K_J_per_mol_K": -14, "ωB97M-V_Gibbs_energy_at_1_bar_kJ_per_mol": {"298 K": 205, "500 K": 206, "700 K": 207}, "D3(BJ)_dispersion's_part_of_PBE0's_value_kJ_per_mol": -6.3}, "saddle_in_PBE0-D3(BJ)": {"imaginary_wavenumber_cm⁻¹": 236, "breaking": [{"bond": "C–H", "length_Å": 1.824, "order": 0.18}, {"bond": "Ti–O", "length_Å": 2.595, "order": 0.15}], "forming": [{"bond": "Ti–H", "length_Å": 1.746, "order": 0.56}], "moving_hydrogen's_intrinsic_charge_e": -0.25, "centre's_intrinsic_charge_e": 1.31, "atoms_Å": "Ti 0.000 0.000 0.000; C 2.334 0.273 -0.337; C 2.133 0.106 1.052; C 1.392 1.210 1.519; C 1.096 2.033 0.420; C 1.687 1.456 -0.730; H 2.825 -0.429 -0.990; H 2.500 -0.709 1.654; H 1.049 1.358 2.531; H 0.492 2.927 0.439; H 1.625 1.840 -1.736; C -0.828 1.236 -3.668; C -0.466 -0.080 -3.003; C -1.216 -1.247 -3.616; O -0.762 -0.004 -1.636; H -0.576 1.217 -4.731; H -0.294 2.066 -3.202; H -1.899 1.424 -3.567; H 0.609 -0.265 -3.125; H -1.020 -1.310 -4.689; H -0.899 -2.179 -3.150; H -2.291 -1.122 -3.467; C 1.367 -3.471 0.818; C 0.478 -2.754 -0.166; C -0.953 -3.237 -0.226; O 0.974 -2.132 -1.113; H 2.325 -2.964 0.902; H 0.900 -3.570 1.797; H 1.546 -4.476 0.421; H 0.096 -1.418 1.015; H -1.375 -3.385 0.767; H -1.570 -2.547 -0.796; H -0.945 -4.203 -0.744; C -3.302 1.609 1.909; C -1.910 1.057 2.154; C -1.899 -0.021 3.221; O -1.405 0.548 0.957; H -3.970 0.807 1.588; H -3.706 2.057 2.818; H -3.278 2.367 1.126; H -1.260 1.883 2.481; H -2.267 0.370 4.172; H -0.889 -0.407 3.364; H -2.538 -0.852 2.916"}}, "rates": {"method": "Transition-state theory for this one path, with no tunnelling or recrossing. It's capped where the step or its reverse would outrun the collisions of hard spheres 5 Å across. It's the forward rate alone, in the high-pressure limit, so a small molecule at a reactor's pressure can be far slower, and a surface far faster. The rates aren't checked against measurements, and an error of 10 kJ/mol changes one 8-fold at 300 °C. The methods share their entropies, whose error can be tenfold too, and isn't in the spread.", "200 °C": {"log10_of_the_rate_per_s": {"ωB97M-V": -9.8, "PBE0-D3(BJ)": -9.9, "r²SCAN-D4": -9.5, "ωB97M(2)": -10.2}, "spread_across_methods_in_powers_of_ten": 0.7, "in_ωB97M-V": {"set_by": "the saddle", "ΔH_kJ_per_mol": 200, "log10_of_the_prefactor_of_exp(−ΔH/RT)_per_s": 12.4}}, "300 °C": {"log10_of_the_rate_per_s": {"ωB97M-V": -5.8, "PBE0-D3(BJ)": -5.9, "r²SCAN-D4": -5.6, "ωB97M(2)": -6.1}, "spread_across_methods_in_powers_of_ten": 0.6, "in_ωB97M-V": {"set_by": "the saddle", "ΔH_kJ_per_mol": 200, "log10_of_the_prefactor_of_exp(−ΔH/RT)_per_s": 12.5}}, "400 °C": {"log10_of_the_rate_per_s": {"ωB97M-V": -2.9, "PBE0-D3(BJ)": -3.1, "r²SCAN-D4": -2.8, "ωB97M(2)": -3.3}, "spread_across_methods_in_powers_of_ten": 0.5, "in_ωB97M-V": {"set_by": "the saddle", "ΔH_kJ_per_mol": 200, "log10_of_the_prefactor_of_exp(−ΔH/RT)_per_s": 12.6}}}, "species": [{"species": "TiCp(OiPr)3", "name": "(cyclopentadienyl)triisopropoxotitanium", "formula": "C14H26O3Ti", "spin": "singlet", "starts_relaxed": {"by the learned potential": 52, "by DFT, until clearly higher": 2}, "in_PBE0-D3(BJ)": {"bonds_to_the_centre": [{"ligand": "Cp", "count": 1, "binds": "by 5 of its 5 possible donor atoms", "distances_Å": {"Ti–C": [2.378, 2.383, 2.387, 2.389, 2.391]}, "sum_of_those_bonds'_orders": 1.08, "ligand's_intrinsic_charge_e": -0.35}, {"ligand": "OiPr", "count": 2, "distances_Å": {"Ti–O": 1.797}, "bond_order": 0.99, "relaxed_force_constant_N_per_m": 341, "ligand's_intrinsic_charge_e": -0.34}, {"ligand": "OiPr", "count": 1, "distances_Å": {"Ti–O": 1.829}, "bond_order": 0.91, "relaxed_force_constant_N_per_m": 299, "ligand's_intrinsic_charge_e": -0.39}], "angles_degrees": {"Cp–Ti–O": [112, 116], "O–Ti–O": [103, 105]}, "centre's_charge_e": {"intrinsic": 1.43, "Bader": 2.19}, "dipole_moment_D": 1.15, "highest_filled_level_eV": -6.84, "orbital_gap_eV": 6.13, "zero_point_energy_kJ_per_mol": 996.0, "entropy_at_298_K_J_per_mol_K": 658, "strongest_harmonic_infrared_bands_[cm⁻¹,km/mol]": [[825, 201], [1012, 206], [1044, 298], [1174, 289], [1193, 308]], "atoms_Å": "Ti 0.000 0.000 0.000; C 2.107 0.670 -0.891; C 2.337 0.233 0.426; C 1.658 1.102 1.301; C 1.023 2.095 0.522; C 1.298 1.828 -0.830; H 2.456 0.187 -1.790; H 2.865 -0.663 0.711; H 1.607 1.009 2.375; H 0.395 2.889 0.895; H 0.922 2.385 -1.675; C -1.892 1.165 -3.251; C -0.766 0.182 -2.984; C -0.902 -1.082 -3.810; O -0.747 -0.146 -1.628; H -1.912 1.458 -4.303; H -1.769 2.061 -2.641; H -2.851 0.710 -2.997; H 0.189 0.663 -3.244; H -0.896 -0.850 -4.877; H -0.079 -1.767 -3.600; H -1.840 -1.588 -3.571; C -0.401 -3.506 1.916; C -0.639 -2.734 0.633; C -0.575 -3.624 -0.593; O 0.335 -1.718 0.529; H -0.453 -2.841 2.778; H -1.148 -4.293 2.040; H 0.590 -3.966 1.895; H -1.639 -2.278 0.681; H -1.330 -4.411 -0.541; H -0.746 -3.037 -1.495; H 0.410 -4.092 -0.663; C -3.190 1.637 2.074; C -1.790 1.079 2.247; C -1.713 0.060 3.368; O -1.378 0.497 1.046; H -3.887 0.829 1.840; H -3.526 2.133 2.987; H -3.215 2.357 1.256; H -1.110 1.911 2.486; H -2.005 0.505 4.321; H -0.697 -0.328 3.462; H -2.379 -0.779 3.157"}}, {"species": "TiCpH(OiPr)2", "name": "(cyclopentadienyl)hydridodiisopropoxotitanium", "formula": "C11H20O2Ti", "spin": "singlet", "starts_relaxed": {"by the learned potential": 44, "by DFT, until clearly higher": 2}, "in_PBE0-D3(BJ)": {"bonds_to_the_centre": [{"ligand": "Cp", "count": 1, "binds": "by 5 of its 5 possible donor atoms", "distances_Å": {"Ti–C": [2.351, 2.351, 2.365, 2.366, 2.366]}, "sum_of_those_bonds'_orders": 1.12, "ligand's_intrinsic_charge_e": -0.33}, {"ligand": "H", "count": 1, "distances_Å": {"Ti–H": 1.693}, "bond_order": 0.82, "relaxed_force_constant_N_per_m": 169, "ligand's_intrinsic_charge_e": -0.27}, {"ligand": "OiPr", "count": 2, "distances_Å": {"Ti–O": 1.785}, "bond_order": 1.04, "relaxed_force_constant_N_per_m": 363, "ligand's_intrinsic_charge_e": -0.32}], "angles_degrees": {"Cp–Ti–H": [103], "Cp–Ti–O": [119], "H–Ti–O": [101], "O–Ti–O": [110]}, "centre's_charge_e": {"intrinsic": 1.25, "Bader": 2.03}, "dipole_moment_D": 1.86, "highest_filled_level_eV": -7.2, "orbital_gap_eV": 6.32, "zero_point_energy_kJ_per_mol": 756.9, "entropy_at_298_K_J_per_mol_K": 547, "strongest_harmonic_infrared_bands_[cm⁻¹,km/mol]": [[833, 181], [1054, 382], [1175, 350], [1194, 298], [1725, 201]], "atoms_Å": "Ti 0.000 0.000 0.000; C -1.969 1.001 0.843; C -1.618 -0.055 1.705; C -0.381 0.265 2.305; C 0.029 1.519 1.813; C -0.947 1.973 0.900; H -2.841 1.037 0.208; H -2.177 -0.967 1.854; H 0.170 -0.359 2.992; H 0.954 2.021 2.051; H -0.920 2.897 0.349; H 0.214 1.238 -1.134; C 3.775 0.620 0.347; C 2.881 -0.429 0.981; C 3.545 -1.790 1.040; O 1.687 -0.523 0.258; H 4.699 0.736 0.917; H 3.264 1.583 0.307; H 4.029 0.328 -0.674; H 2.641 -0.110 2.006; H 2.874 -2.524 1.489; H 3.799 -2.128 0.033; H 4.460 -1.747 1.634; C -1.939 -3.269 -1.535; C -2.082 -1.765 -1.415; C -2.486 -1.118 -2.726; O -0.874 -1.213 -0.976; H -1.177 -3.514 -2.278; H -1.638 -3.703 -0.580; H -2.883 -3.723 -1.841; H -2.856 -1.545 -0.663; H -2.568 -0.037 -2.608; H -3.447 -1.508 -3.069; H -1.733 -1.320 -3.490"}}, {"species": "Me2CO", "name": "acetone", "formula": "C3H6O", "smiles": "CC(C)=O", "spin": "singlet"}], "run_times": ["search over shapes, conformers and spins, with the learned potential OrbMol-v2, 3 runs (10 to 44 atoms): 17 to 923 s each on 4 vCPUs (AMD EPYC, Intel Xeon).", "PBE0-D3(BJ) relaxations and vibrations, in the DFT code, 2 runs (34 to 44 atoms): 519 to 1,152 s each on 16 vCPUs (AMD EPYC).", "single points in four functionals, with PBE0's charges and bond orders, in the DFT code, 3 runs (34 to 44 atoms): 316 to 649 s each on 16 vCPUs (AMD EPYC, Intel Xeon).", "PBE0-D3(BJ) relaxations and vibrations, in the DFT code (10 atoms): 15 s on 4 vCPUs (AMD EPYC).", "single points in four functionals, with PBE0's charges and bond orders, in the DFT code (10 atoms): 29 s on 4 vCPUs (AMD EPYC).", "search for the saddle point, with the learned potential OrbMol-v2 (44 atoms): 2,974 s on 4 vCPUs (AMD EPYC).", "PBE0-D3(BJ) saddle search and vibrations, in the DFT code (44 atoms): 672 s on 16 vCPUs (AMD EPYC)."]}